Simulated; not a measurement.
{"formula": "MnV3S8", "space_group": "P6_3mc", "property": "magnetic moments under pressure", "method": {"name": "r²SCAN, from cells of slightly less and more volume with the shape and atoms relaxed, at 0 K", "program": "dft", "known_error": "In our tests of r²SCAN on three strongly magnetic metals, the net moment's fall with pressure was within 12% of the measured one in two of them, but three times too small in YFe₂, and in 29 crystals whose d ln m/d ln V was 1 or more, another meta-GGA found no magnetic order in half, and typically differed by a factor of two in the rest."}, "notes": ["r²SCAN can give V, Cr or Mn moments that are too large, or that the real metal lacks, and may then make it far too soft. In one test, on ten metals in which a third or more of the atoms were of those elements and had at least 1 μB, three bulk moduli were 24 to 43% below the measured ones, and the rest within 18%.", "The remaining notes are on the crystal's structure and ground state.", "r²SCAN can give a metal moments that are too large, or that the real one lacks, and can choose the wrong order."], "caution": "The crystal's structure or ground state is in some doubt; see the notes after the results.", "values": {"log_moment_slope_with_log_volume": 1.18, "hydrostatic_bulk_modulus_GPa": 57.9}, "structure": {"cell": {"a": 6.748, "c": 11.079}, "sites": [["Mn", "2b", "1/3", "2/3", 0], ["V", "6c", 0.1818, 0.8182, 0.2685], ["S", "2a", 0, 0, 0.1628], ["S", "2b", "1/3", "2/3", 0.403], ["S", "6c", 0.1694, 0.8306, 0.8732], ["S", "6c", 0.4897, 0.5103, 0.1307]], "relaxed_in": "r²SCAN", "starting_structure": "a calculated one from the Alexandria database"}, "ground_state": {"method": "r²SCAN", "program": "dft", "energy_above_hull_meV_per_atom": 70, "magnetic_order": "ferromagnetic"}, "notes_on_the_results": {"notes": ["With 2% less and more volume (steps of 0.02 in ln V), and the shape and atoms relaxed, in the same magnetic order, the pressure changes by +1.20 and −1.11 GPa, which is a bulk modulus of 57.9 GPa. Each 1% of volume changes a by 0.29% and c by 0.43%.", "The integral of the spin density's size, which is 0.77 μB per atom, changes by −2.30% when squeezed and by +2.41% when stretched, so d ln m/d ln V is 1.18. The net moment doesn't change.", "The remaining notes are on the crystal's structure and ground state.", "The ground state's bands, in r²SCAN, touch or overlap only slightly, and that functional can close a real gap."]}, "run_times": {"this_property": ["r²SCAN relaxation in a fixed cell, 5 runs (24 atoms, 320 k-points, spin-polarised): from 60 s (2 steps) to 1.8 min (5 steps) on 16 vCPUs (AMD EPYC), summing to 6.9 min."]}}